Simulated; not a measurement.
{"formula": "K3Co(CN)6", "space_group": "P2_1/c", "property": "refractive index and optical absorption", "method": {"name": "r²SCAN by independent particles, moved to HSE06's gap, without excitons, local fields, phonons or spin–orbit coupling", "program": "dft"}, "notes": ["The onsets share the error of HSE06's gap. In our tests on eight compounds of Cr, Fe, Co or Ni without moments, HSE06's gap was always wider than the measured one, by 0.5 to 2.3 eV, about as much as it lay above plain r²SCAN's.", "The remaining notes are on the crystal's structure and ground state.", "The gap in r²SCAN is typically 20 to 30% too narrow, by our tests.", "r²SCAN puts the magnetic metals Cr, Fe and Co too low in energy beside many of their compounds, so this crystal's energy above the hull may be too high."], "caution": "Some of these results are doubtful; see the notes after them.", "values": {"refractive_index_at_long_wavelengths": 1.59, "electronic_permittivity": 2.54, "refractive_index_at_589_nm": 1.61, "refractive_index_at_589_nm_by_polarisation": {"along b": 1.6, "at 33° from a": 1.61, "at 50° from c": 1.62}, "birefringence_at_long_wavelengths": 0.013, "birefringence_at_589_nm": 0.013, "abbe_number": 51, "onset_of_direct_absorption_at_1_per_μm_eV": 6.95, "onset_above_band_gap_eV": 0.09, "onset_of_direct_absorption_at_10_per_μm_eV": 7.77, "direct_absorption_at_589_nm_per_μm": 0, "efficiency_of_an_ideal_solar_cell_0.5_μm_thick_by_direct_absorption_percent": 0.0}, "structure": {"cell": {"a": 7.006, "b": 10.321, "c": 8.328, "beta": 107.45}, "sites": [["K", "2a", 0, 0, 0], ["K", "4e", 0.4988, 0.2292, 0.875], ["Co", "2c", 0, 0, 0.5], ["C", "4e", 0.1196, 0.1637, 0.5272], ["C", "4e", 0.1812, 0.5554, 0.8876], ["C", "4e", 0.1825, 0.5507, 0.2053], ["N", "4e", 0.1999, 0.2362, 0.0471], ["N", "4e", 0.2922, 0.5896, 0.8166], ["N", "4e", 0.2947, 0.5807, 0.3337]], "relaxed_in": "r²SCAN", "starting_structure": "a calculated one from the Materials Project"}, "ground_state": {"method": "r²SCAN", "program": "dft", "energy_above_hull_meV_per_atom": 49, "magnetic_order": "none"}, "notes_on_the_results": {"notes": ["The shift to HSE06's gap, of 2.02 eV, is probably set by d or f levels. It would then be false for the other transitions, and this spectrum far from the real one.", "Every transition is moved up by 2.02 eV, which makes the least direct gap 6.87 eV, as in HSE06. That is also its band gap, to within 0.02 eV.", "The transition across r²SCAN's least direct gap, at Γ, is forbidden or nearly so: its Kane energy 2|p|²/m is under 0.01 eV. The first transition at that point whose mean Kane energy is 1 eV or more lies 0.96 eV higher.", "The polarisations' onsets lie close together: their spread, from where one reaches 1 per μm to where all do, is 0.03 eV.", "Up to 14 eV, the mean ε₂, smoothed by 0.1 eV, has 5 peaks, of which the lowest in energy and the most prominent are 5.6 at 7.9 eV, 7.3 at 9.3 eV, 4.2 at 10.2 eV and 2.9 at 11.9 eV.", "If this gap lies between the filled and the empty d levels of Co, HSE06 may overstate it, since in pyrite it sets such levels over 1 eV farther apart than GW does (Zhang and Jiang, 2021, Front. Chem. 9, 747972). The onsets would then be too high, and the index too low."], "on_the_method": {"known_error": "In our test on pyrite, in which so large a shift was set by d levels, this method put the edge of absorption over 1 eV too high."}}, "run_times": {"this_property": ["HSE06 single point with band energies (32 atoms, 12 k-points, bands at 9 k-points): 35 s on 16 vCPUs (AMD EPYC).", "r²SCAN single point with independent-particle optics (32 atoms, 36 k-points, 222 bands, k·p interpolation between the k-points): 30 s on 16 vCPUs (AMD EPYC).", "r²SCAN single point with independent-particle optics (32 atoms, 36 k-points, 1 k-point for the optics, 78 empty bands): 20 s on 16 vCPUs (AMD EPYC).", "Together these used 23 vCPU-minutes."]}}